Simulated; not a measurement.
{"material": "amorphous Ta₇₄Ti₂₆ oxide", "nominal_atomic_percent": {"O": 70.33, "Ta": 21.96, "Ti": 7.72}, "how_its_cells_were_made": "The learned potential PET-MAD-S 1.6 cooled 6 melts of about 100 atoms (starting temperature 4000 to 4400 K) at 88 to 96 K/ps, with its pressure corrected to DFT's, to 45% of their starting temperature, and then to 300 K in a few ps. VASP, in r²SCAN+rVV10 without spin, then relaxed each glass's atoms and volume at 0 K. Springs kept the hot anions from pairing. So fast a quench leaves more disorder than a real glass has, and the composition may really crystallise or unmix.", "cell": "Number 3 of 6. One cell's values scatter about the glass's.", "atoms_in_the_cell": {"O": 69, "Ta": 22, "Ti": 7}, "structure": {"method": "A learned potential's quench, last relaxed in r²SCAN+rVV10 by our DFT code.", "cubic_cell_side_angstrom": 10.871, "positions_angstrom": {"O": [[6.43, 2.44, 5.5], [7.84, 10.53, 1.63], [5.03, 2.45, 2.2], [10.01, 8.43, 9.35], [1.85, 0.25, 3.93], [10.57, 10.19, 7.01], [6.36, 5.36, 2.9], [2.52, 10.3, 6.83], [0.62, 6.77, 3.62], [7.9, 3.75, 9.17], [5.68, 7.35, 0.94], [1.06, 8.94, 5.02], [4.14, 8.3, 10.13], [9.56, 0.72, 4.73], [5.17, 7.73, 8.14], [5.39, 4.88, 5.32], [10.75, 7.87, 1.27], [8.48, 1.86, 6.93], [1.48, 1.48, 1.25], [6.96, 1.26, 10.31], [9.29, 5.36, 7.96], [7.62, 7.62, 8.45], [2.08, 4.4, 0.92], [7.75, 9.47, 6.83], [6.82, 9.38, 10.13], [8.03, 4.19, 1.05], [4.27, 1.81, 10.8], [0.64, 5.71, 6.13], [4.94, 10.1, 1.23], [4.09, 10.69, 8.82], [7.97, 4.3, 5.5], [7.44, 1.44, 3.62], [9.22, 8.7, 3.54], [3.59, 4.48, 2.7], [1.93, 8.86, 9.13], [7.02, 9.85, 4.13], [2.7, 7.69, 6.84], [5.84, 4.7, 7.84], [9.49, 1.11, 9.24], [10.47, 10.57, 2.48], [0.23, 10.31, 10.84], [4.62, 0.18, 4.05], [10.79, 5.12, 1.96], [4.16, 2.76, 4.83], [6.96, 6.09, 10.1], [10.23, 3.66, 5.83], [9.32, 3.22, 3.42], [5.99, 2.1, 7.97], [9.96, 7.55, 6.46], [2.73, 6.88, 1.61], [10.81, 3.46, 10.57], [1.69, 4.15, 4.27], [4.24, 8.45, 3.2], [8.88, 6.19, 4.29], [9.66, 1.77, 1.08], [1.05, 6.4, 10.03], [3.14, 4.47, 6.37], [5.24, 4.65, 0.48], [1.58, 1.38, 9.37], [3.59, 2.34, 7.45], [4.99, 9.3, 6.33], [6.21, 7.54, 4.93], [8.3, 6.76, 1.68], [7.49, 6.34, 6.54], [1.21, 1.8, 6.11], [2.97, 6.41, 4.31], [2.26, 9.35, 1.16], [3.09, 3.68, 9.78], [1.07, 4.03, 8.07]], "Ta": [[3.94, 3.53, 0.87], [1.37, 10.77, 2.15], [3.41, 1.56, 9.15], [8.5, 2.37, 5.12], [7.76, 2.01, 8.75], [8.7, 10.51, 3.31], [5.11, 3.33, 6.77], [10.83, 1.27, 10.51], [4.02, 8.39, 1.26], [5.31, 9.31, 4.47], [1.33, 4.54, 9.87], [6.95, 5.79, 4.59], [3.52, 8.97, 8.15], [9.52, 5.52, 6.13], [9.64, 3.59, 1.65], [1.14, 10.76, 5.78], [9.39, 8.86, 7.58], [1.81, 5.54, 2.56], [1.31, 3.65, 6.17], [0.61, 8.35, 10.48], [1.6, 7.21, 5.4], [5.49, 1.78, 3.83]], "Ti": [[7.46, 5.48, 8.42], [9.76, 7.19, 2.7], [6.5, 10.7, 0.44], [6.06, 7.78, 9.9], [6.56, 8.05, 6.89], [6.91, 5.73, 1.13], [3.66, 4.62, 4.56]]}}, "density": {"method": "The volume that VASP's r²SCAN+rVV10 gave after the learned potential's quench.", "known_error": "It was 4% from the measured density (root mean square) in 45 oxide glasses and dense films.", "g_per_cm3": 7.0}, "thermal_conductivity": {"method": "Calculated by the harmonic theory of Allen and Feldman, in r²SCAN+rVV10 without spin, by our plane-wave PAW DFT code. That relaxed the cell's atoms again at its volume, to 0.003 eV/Å, and found its force constants by perturbation theory, at 500 eV and Γ. They were interpolated to 4×4×4 wavevectors, with the long-ranged forces of the Born charges. A mode's diffusivity sums its couplings to the others by the heat flux, and we gave that sum's delta function a Gaussian's standard deviation of 1.1 meV, which is four spacings of the lower half of the modes. The modes have Bose–Einstein statistics, and the structure is frozen at every temperature. Anharmonicity, the long free paths of sound waves, any electrons' heat and a film's interfaces are left out.", "known_error": "It usually reads low, and it failed its check on films. For about 55 bulk oxide glasses at room temperature, it gave a median 0.8 of the measured value, and 0.65 to 1.1 for eight in ten. About a quarter of those were measured as diffusivities, which we multiplied by our own heat capacities. For 19 oxide and nitride films the median was 0.8 too, but that range was 0.5 to 1.6, and it predicted the changes between one laboratory's films no better than assuming none. In–Zn and In–Ga–Zn oxides read 0.45 to 0.75, and no oxide of Hf or Zr could be checked. Other temperatures are nearly unchecked, and the cold values can be much lower still, as Si₃N₄'s was at 100 K.", "cautions": ["Some of these results are doubtful; see the notes after them."], "at_300_k_w_per_m_k": 0.745, "along_x_y_and_z_at_300_k_w_per_m_k": [0.708, 0.752, 0.775], "by_temperature_w_per_m_k": {"100 K": 0.38, "150 K": 0.519, "200 K": 0.618, "250 K": 0.691, "300 K": 0.745, "400 K": 0.816, "500 K": 0.857, "600 K": 0.883}, "notes_on_the_results": {"cautions": ["In this cell, some interpolated modes away from Γ are imaginary, and are left out."]}}, "dielectric_response": {"method": "Perturbation theory in r²SCAN+rVV10 by our DFT code, on a shifted 2×2×2 mesh, with the ions' part from the harmonic modes at Γ. One soft mode can dominate that part in a cell.", "known_error": "These weren't themselves checked against measurements. In 356 oxide cells both constants were a median 2% above those of a method in VASP, whose static constant erred by about 25% against measured oxides. That one was 1.6 to 1.8 times too high for five of nine films with much La or Zr, and only 0.4 to 0.6 of the four highest measured constants, those of Nb₂O₅, SrTa₂O₆, LaLuO₃ and a bismuth borate.", "electronic_dielectric_constant": 4.67, "static_dielectric_constant": 22.0, "mean_born_charges_e": {"O": -2.55, "Ta": 6.32, "Ti": 5.29}}, "run_times": ["r²SCAN+rVV10 relaxation, perturbation theory with a field and Allen–Feldman sums in our DFT code (98 atoms): 411 s on 16 vCPUs (AMD EPYC)."]}